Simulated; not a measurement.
{"material": "amorphous Si₀.₆Mg₀.₄O₀.₉₇N₀.₄₂ on GaN", "family": "amorphous insulators on GaN and silicon carbide", "design": {"channel": "GaN", "host": "Si", "guest": "Mg", "share": 0.4, "nitrogen": 0.3}, "what": "one cell of amorphous Si₀.₆Mg₀.₄O₀.₉₇N₀.₄₂", "formula": "Mg21N22O52Si32", "method": "Quenched from the melt with the learned potential PET-MAD, which also gave the vibrations, and relaxed with its cell in r²SCAN (our DFT code). The gap with vibrations is from one snapshot, so its difference from the gap at rest is noisy. A gap is at Γ. It passes over one filled level for every 20 anions, and up to as many empty ones that are spread over fewer than ten atoms. The optical permittivity is from r²SCAN in VASP.", "check_against_measurements": {"summary": "Barriers for holes were compared with 18 photoemission values from three groups, mostly of simple oxides on GaN. A change of insulator within one group's values was 0.63 eV off, against 1.03 eV for predicting no change, but among the metal oxides alone it was hardly better than predicting no change. Barriers for electrons failed the same check (1.6 eV off, no better than no change), and oxynitrides, the interface's own dipole and the other properties are unchecked.", "properties": {"barrier for holes": {"bar": "missed, with an error in a change of 0.63 eV, where 0.5 was allowed and predicting no change gives 1.03", "least_change_taken_as_resolved": "0.65 eV"}}, "failed": {"barrier for electrons": "an error in a change of 1.63 eV, against a bar of 0.50 and 1.60 for predicting no change"}}, "known_limit": "Against 12 measured cases on GaN and SiC, ten of this method's conduction edges were within about 0.8 eV, as often high as low. MgO's was about 3 eV too low, and that of an oxide of Al and Ti 1.5 eV too high. So a change in the barrier for electrons between insulators was no better than predicting none.", "caveats": ["By our own rule, a cell is partly crystallised if its cations' strongest Bragg peak is over half a perfect crystal's. Glassy ones have 0.15 to 0.4 of it, and some lie between.", "The hybrid's gaps of these glasses can miss those of real films by about 2 eV either way. Silica's is 9.9 eV against a measured 8.9 (Afanas'ev and Stesmans, 2000), and MgO's barriers on GaN are 2.3 eV for holes and 0.1 for electrons, against a measured 1.2 and 2.8 (Supardan and colleagues, 2019)."], "quench_ps": 13.8, "partly_crystallised": false, "density_g_cm3": 2.657, "optical_permittivity_zz": 2.834, "gap_ev": {"r2scan": 3.66, "hse06": 4.59, "dielectric_dependent_pbe0": 6.216, "dielectric_dependent_pbe0_with_vibrations": 6.017}, "cations": {"Mg": {"anions_around": 4.429, "median_bond_angstrom": 2.047}, "Si": {"anions_around": 3.969, "median_bond_angstrom": 1.656}}, "largest_force_left_ev_angstrom": 0.053, "structure_from_learned_potential": {"lattice_angstrom": [[11.67, 0.0, 0.0], [0.0, 11.67, 0.0], [0.0, 0.0, 11.67]], "sites_fractional": [["O", 0.951, 0.1267, 0.0157], ["Si", 0.2696, 0.0549, 0.8029], ["O", 0.5318, 0.1267, 0.0708], ["Si", 0.53, 0.1358, 0.6162], ["O", 0.1998, 0.115, 0.6912], ["O", 0.9997, 0.0055, 0.6858], ["O", 0.118, 0.1992, 0.2947], ["O", 0.3259, 0.7636, 0.9901], ["Mg", 0.9693, 0.8105, 0.9764], ["Mg", 0.5502, 0.7316, 0.8384], ["O", 0.0113, 0.6245, 0.461], ["O", 0.6813, 0.0235, 0.4392], ["O", 0.5133, 0.7641, 0.1687], ["N", 0.171, 0.2553, 0.0735], ["Si", 0.5044, 0.9374, 0.7601], ["O", 0.3197, 0.1598, 0.2504], ["Si", 0.2369, 0.8912, 0.4534], ["N", 0.7362, 0.5309, 0.8855], ["Mg", 0.7306, 0.9304, 0.9301], ["Si", 0.4706, 0.633, 0.2091], ["Mg", 0.6113, 0.7496, 0.5531], ["Si", 0.037, 0.741, 0.3852], ["Si", 0.6677, 0.5451, 0.7578], ["Si", 0.0605, 0.3903, 0.7419], ["Mg", 0.3288, 0.5043, 0.8059], ["Mg", 0.2154, 0.1431, 0.4156], ["O", 0.5856, 0.0288, 0.6894], ["Mg", 0.9692, 0.152, 0.3313], ["Si", 0.3655, 0.0287, 0.2428], ["Mg", 0.2911, 0.2678, 0.6569], ["O", 0.2011, 0.3659, 0.765], ["O", 0.7074, 0.1369, 0.2156], ["O", 0.3818, 0.0006, 0.7456], ["N", 0.8187, 0.7694, 0.8728], ["Mg", 0.7176, 0.6483, 0.3561], ["O", 0.6349, 0.9356, 0.1087], ["O", 0.2424, 0.5507, 0.9498], ["O", 0.6369, 0.309, 0.8773], ["O", 0.9875, 0.4098, 0.4008], ["Mg", 0.987, 0.277, 0.0738], ["Si", 0.9307, 0.4226, 0.2718], ["O", 0.0174, 0.4967, 0.1872], ["N", 0.3931, 0.6297, 0.3286], ["N", 0.8213, 0.2139, 0.4119], ["Si", 0.5215, 0.3439, 0.7901], ["Si", 0.2988, 0.3939, 0.4105], ["Si", 0.2755, 0.6445, 0.419], ["Si", 0.7982, 0.7564, 0.7342], ["O", 0.5964, 0.5994, 0.4668], ["Si", 0.0678, 0.4994, 0.4817], ["N", 0.508, 0.0224, 0.2804], ["O", 0.7325, 0.7846, 0.2514], ["N", 0.186, 0.762, 0.4046], ["O", 0.9073, 0.7028, 0.6538], ["N", 0.9077, 0.6365, 0.0412], ["O", 0.1549, 0.9946, 0.5036], ["O", 0.637, 0.2101, 0.5531], ["O", 0.2641, 0.2839, 0.4919], ["Si", 0.7309, 0.3915, 0.9485], ["Si", 0.951, 0.0089, 0.0904], ["O", 0.4689, 0.0752, 0.5049], ["Si", 0.3549, 0.6278, 0.9836], ["Mg", 0.2501, 0.3168, 0.9305], ["Si", 0.6912, 0.4652, 0.2064], ["O", 0.4447, 0.6125, 0.8769], ["N", 0.9836, 0.7265, 0.2517], ["O", 0.3041, 0.1491, 0.8987], ["O", 0.2703, 0.7099, 0.7328], ["Mg", 0.1947, 0.0482, 0.0278], ["O", 0.8528, 0.9191, 0.0486], ["O", 0.8512, 0.3268, 0.9555], ["N", 0.8907, 0.2963, 0.2168], ["N", 0.5528, 0.8973, 0.8872], ["O", 0.9817, 0.274, 0.743], ["O", 0.1982, 0.961, 0.8696], ["Si", 0.215, 0.2533, 0.2096], ["O", 0.6717, 0.3519, 0.286], ["N", 0.4137, 0.3639, 0.881], ["N", 0.2061, 0.5137, 0.4336], ["Si", 0.7679, 0.247, 0.279], ["Mg", 0.8795, 0.8704, 0.2818], ["O", 0.2707, 0.3652, 0.275], ["O", 0.8187, 0.0419, 0.8227], ["Mg", 0.5515, 0.3635, 0.5525], ["O", 0.0686, 0.7201, 0.874], ["O", 0.765, 0.7362, 0.4828], ["N", 0.5823, 0.4481, 0.7035], ["O", 0.4091, 0.5772, 0.1009], ["Si", 0.8708, 0.7977, 0.542], ["Mg", 0.9467, 0.2947, 0.5562], ["Mg", 0.4399, 0.8835, 0.0306], ["O", 0.8239, 0.1079, 0.6069], ["Si", 0.8571, 0.0056, 0.6957], ["O", 0.0679, 0.9398, 0.0592], ["Mg", 0.0321, 0.6264, 0.7352], ["Mg", 0.0712, 0.5786, 0.9667], ["Mg", 0.2124, 0.7956, 0.8664], ["N", 0.0386, 0.4521, 0.613], ["N", 0.9634, 0.8503, 0.4482], ["N", 0.4352, 0.4286, 0.448], ["Si", 0.9297, 0.6148, 0.1817], ["Mg", 0.8936, 0.189, 0.8674], ["O", 0.9339, 0.0232, 0.2296], ["N", 0.6742, 0.6785, 0.7107], ["Si", 0.5978, 0.0634, 0.1704], ["N", 0.4674, 0.2456, 0.6845], ["N", 0.3728, 0.6478, 0.5378], ["O", 0.3327, 0.9805, 0.1179], ["Si", 0.7893, 0.6568, 0.9613], ["O", 0.0281, 0.4867, 0.8365], ["Mg", 0.4577, 0.2134, 0.9614], ["Si", 0.4646, 0.5695, 0.4488], ["O", 0.6794, 0.7125, 0.0376], ["O", 0.5333, 0.8556, 0.4527], ["Si", 0.0917, 0.0696, 0.6058], ["Si", 0.7428, 0.1332, 0.4971], ["O", 0.2956, 0.9687, 0.3521], ["O", 0.5954, 0.5657, 0.2333], ["Si", 0.3554, 0.7536, 0.6341], ["Si", 0.5453, 0.9852, 0.4201], ["Si", 0.6493, 0.7993, 0.1454], ["O", 0.682, 0.4247, 0.0754], ["N", 0.8187, 0.5287, 0.2565], ["O", 0.3104, 0.8662, 0.566], ["O", 0.0497, 0.1696, 0.522], ["O", 0.4792, 0.8079, 0.6897], ["N", 0.8026, 0.8795, 0.6506]]}, "structure_after_r2scan": {"lattice_angstrom": [[11.624, -0.208, -0.156], [-0.208, 11.67, -0.032], [-0.156, -0.032, 11.751]], "sites_fractional": [["O", 0.9394, 0.13, 0.0261], ["Si", 0.2645, 0.0558, 0.8049], ["O", 0.5285, 0.1116, 0.069], ["Si", 0.524, 0.136, 0.614], ["O", 0.2025, 0.1137, 0.6878], ["O", 0.0018, 0.0021, 0.6792], ["O", 0.1187, 0.1973, 0.2897], ["O", 0.3383, 0.7742, 0.9806], ["Mg", 0.9735, 0.82, 0.9808], ["Mg", 0.5541, 0.7338, 0.8392], ["O", 0.0219, 0.6217, 0.4806], ["O", 0.6772, 0.026, 0.4438], ["O", 0.5182, 0.7569, 0.1761], ["N", 0.1717, 0.2512, 0.0705], ["Si", 0.5002, 0.9357, 0.7635], ["O", 0.3204, 0.1579, 0.2467], ["Si", 0.2402, 0.8898, 0.4489], ["N", 0.7344, 0.5332, 0.888], ["Mg", 0.7373, 0.932, 0.927], ["Si", 0.4676, 0.6278, 0.2104], ["Mg", 0.6186, 0.7518, 0.5505], ["Si", 0.039, 0.7331, 0.3951], ["Si", 0.6667, 0.5467, 0.7591], ["Si", 0.0628, 0.3947, 0.7366], ["Mg", 0.3313, 0.4935, 0.8143], ["Mg", 0.2203, 0.1365, 0.4063], ["O", 0.5734, 0.0296, 0.6884], ["Mg", 0.9687, 0.1582, 0.3376], ["Si", 0.3627, 0.0268, 0.2381], ["Mg", 0.2857, 0.2711, 0.6519], ["O", 0.2031, 0.3678, 0.7673], ["O", 0.7059, 0.1327, 0.2188], ["O", 0.3707, 0.9836, 0.7627], ["N", 0.8187, 0.7742, 0.8744], ["Mg", 0.7199, 0.644, 0.3551], ["O", 0.6316, 0.9304, 0.1144], ["O", 0.2396, 0.5601, 0.942], ["O", 0.6389, 0.304, 0.875], ["O", 0.984, 0.4171, 0.3891], ["Mg", 0.9877, 0.2805, 0.0801], ["Si", 0.9256, 0.4235, 0.2644], ["O", 0.0116, 0.4941, 0.1769], ["N", 0.3928, 0.6247, 0.3298], ["N", 0.8182, 0.2181, 0.4159], ["Si", 0.5211, 0.34, 0.7895], ["Si", 0.2971, 0.3916, 0.4097], ["Si", 0.2756, 0.6405, 0.417], ["Si", 0.8023, 0.7581, 0.7359], ["O", 0.5972, 0.6015, 0.4664], ["Si", 0.0683, 0.4908, 0.4799], ["N", 0.5045, 0.0189, 0.2805], ["O", 0.7378, 0.7805, 0.2528], ["N", 0.1894, 0.7577, 0.404], ["O", 0.9144, 0.7092, 0.6615], ["N", 0.9106, 0.6432, 0.0402], ["O", 0.1616, 0.9922, 0.5009], ["O", 0.6361, 0.2112, 0.5585], ["O", 0.2618, 0.2787, 0.4868], ["Si", 0.731, 0.3933, 0.9484], ["Si", 0.9459, 0.013, 0.1005], ["O", 0.4642, 0.0749, 0.5], ["Si", 0.3548, 0.6369, 0.9787], ["Mg", 0.2521, 0.3083, 0.9292], ["Si", 0.685, 0.4598, 0.2021], ["O", 0.4426, 0.615, 0.874], ["N", 0.9825, 0.7175, 0.2628], ["O", 0.3085, 0.1491, 0.8993], ["O", 0.2439, 0.7272, 0.7155], ["Mg", 0.1916, 0.0545, 0.0289], ["O", 0.8497, 0.9181, 0.0538], ["O", 0.8534, 0.3352, 0.9585], ["N", 0.886, 0.2932, 0.2172], ["N", 0.5623, 0.901, 0.8857], ["O", 0.9833, 0.2767, 0.7561], ["O", 0.1798, 0.9714, 0.8703], ["Si", 0.2169, 0.2513, 0.2068], ["O", 0.6682, 0.3472, 0.2826], ["N", 0.4185, 0.3607, 0.883], ["N", 0.2051, 0.5081, 0.4298], ["Si", 0.7652, 0.2461, 0.2817], ["Mg", 0.8872, 0.8657, 0.2898], ["O", 0.2761, 0.3637, 0.2728], ["O", 0.8266, 0.0422, 0.8206], ["Mg", 0.5494, 0.3625, 0.5546], ["O", 0.0735, 0.7354, 0.8822], ["O", 0.7716, 0.732, 0.4829], ["N", 0.5814, 0.4456, 0.705], ["O", 0.3996, 0.5829, 0.0981], ["Si", 0.877, 0.7968, 0.5466], ["Mg", 0.9433, 0.2738, 0.57], ["Mg", 0.4509, 0.9032, 0.0251], ["O", 0.8259, 0.1131, 0.6094], ["Si", 0.8602, 0.0068, 0.694], ["O", 0.0646, 0.9505, 0.0708], ["Mg", 0.0643, 0.6606, 0.7311], ["Mg", 0.0678, 0.5861, 0.9558], ["Mg", 0.2183, 0.8106, 0.8652], ["N", 0.0439, 0.4202, 0.5983], ["N", 0.9729, 0.8454, 0.4558], ["N", 0.4327, 0.4289, 0.4545], ["Si", 0.9297, 0.6136, 0.1786], ["Mg", 0.8921, 0.1931, 0.8747], ["O", 0.9309, 0.0231, 0.239], ["N", 0.6753, 0.6789, 0.7098], ["Si", 0.5964, 0.0562, 0.1731], ["N", 0.462, 0.2428, 0.6826], ["N", 0.3717, 0.648, 0.5391], ["O", 0.3292, 0.9787, 0.1134], ["Si", 0.7896, 0.662, 0.9624], ["O", 0.0364, 0.5079, 0.8107], ["Mg", 0.4656, 0.216, 0.9675], ["Si", 0.4637, 0.5699, 0.4524], ["O", 0.68, 0.7127, 0.0376], ["O", 0.5327, 0.8546, 0.4552], ["Si", 0.0945, 0.0632, 0.5985], ["Si", 0.7396, 0.1378, 0.5007], ["O", 0.2901, 0.9685, 0.3451], ["O", 0.5887, 0.5551, 0.231], ["Si", 0.349, 0.7567, 0.6297], ["Si", 0.541, 0.984, 0.4206], ["Si", 0.6517, 0.7952, 0.1479], ["O", 0.6744, 0.4178, 0.0717], ["N", 0.8151, 0.5266, 0.2477], ["O", 0.322, 0.8715, 0.5576], ["O", 0.0459, 0.1591, 0.5157], ["O", 0.4719, 0.8049, 0.6967], ["N", 0.8026, 0.8794, 0.6488]]}, "run_times": ["r²SCAN and HSE06 on the channel's crystal in our DFT code (4 atoms): 11 s on 16 vCPUs (Intel Xeon).", "melt, quench and vibrations of the glass with PET-MAD, 6 runs (127 atoms): 1,802 to 2,136 s each on 4 vCPUs (AMD EPYC, Intel Xeon).", "r²SCAN relaxation of the glass in our DFT code, 6 runs (127 atoms): 93 to 500 s each on 16 vCPUs (AMD EPYC, Intel Xeon).", "levels of the glass in our DFT code, once with HSE06 and twice with dielectric-dependent PBE0, 6 runs (127 atoms): 211 to 695 s each on 16 vCPUs (AMD EPYC, Intel Xeon).", "melt and quench of the insulator on the channel with PET-MAD, 10 runs (312 atoms): 674 to 1,185 s each on 16 vCPUs (AMD EPYC, Intel Xeon).", "r²SCAN relaxation of the stack in our DFT code, 10 runs (402 atoms): 386 to 932 s each on 16 vCPUs (AMD EPYC, Intel Xeon)."]}